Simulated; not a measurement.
{"title": "Selective deposition: binding and first reactions of SiH₂I₂ [diiodosilane] on amorphous Si₃N₄ with 4.3 NH₂ and 4.3 NH per nm²", "notation": "A star marks what is bound to the surface.", "series": [{"series": "Selective deposition: SiH₂I₂ [diiodosilane] on each surface", "what_changes": "the surface"}, {"series": "Selective deposition: each precursor on amorphous Si₃N₄ with 4.3 NH₂ and 4.3 NH per nm²", "what_changes": "the precursor"}], "method": {"slab": "The slab was cut from a glass that learned NEP potentials quenched from the melt, and that r²SCAN+rVV10 relaxed to zero stress. Its lower part is held, and the cut bonds there are capped with H. The learned PET-MAD-S 1.6 annealed both the glass and the slab's top, and r²SCAN+rVV10 then chose among several forms. For this record DFT relaxed all but the 39 held atoms of the slab's 105 (Si₃₁N₄₆H₂₈), in a periodic cell of 10.73 by 10.87 Å at 87° (1.16 nm²) that is 27.5 Å high.", "dft": "Plane-wave PAW DFT, with a cutoff of 510 eV (around which the plane waves fade out), the Γ point alone, Gaussian smearing of 0.01 eV and a dipole correction. Each gas is one molecule in a box, at the same cutoff. Structures were converged on r²SCAN+rVV10's own forces, to 0.03 eV/Å unless a doubt says otherwise, by our optimiser, in which a learned potential only chooses the next point. Each energy is then a single point with a search for lower electronic states, magnetic ones included. The values in HSE06-D3(BJ), optB88-vdW, rev-vdW-DF2 and ωB97M-V are such single points on r²SCAN+rVV10's structures, and not those methods' own minima or saddles.", "search_for_poses": "Poses of the whole molecule were proposed by the learned potential PET-MAD-S 1.6.0 and another learned potential, from 208 starts and by brief heating. DFT relaxed 6 of the lowest. The bound state is the lowest that stayed whole, of those and of the reactions' own starts, and a lower one may exist.", "search_for_reactions": "The sorts of reaction were chosen by rule, from the molecule's groups and the face's sites. Each was searched with the potential PET-MAD (PET-MAD-S 1.6, learned from r²SCAN without spin), with D3(BJ) added, from many docked starts at a few sites of each kind and from the lowest poses, by climbing from half-made bonds and by driving them. A second search with a learned potential proposed further paths. DFT followed the likeliest paths of the likeliest sorts, going by their tops and by how firmly their products are held. A product is its own path's, and a lower one may lie at another site. A saddle has a negative curvature in DFT, and was followed down on both sides. No barrier was searched for between the gas, the bound state and a path's own start, unless its outcome or doubts say so. A lower path, or another reaction altogether, may exist.", "warnings": "The optimiser's points go through the program's interface for dynamics, which can warn of a trajectory's energy whenever the search jumps to an unrelated structure. A real change of electronic state at a given structure shows against its single point, and is then listed as a doubt.", "states": "All of these are r²SCAN+rVV10's, unless a key names another method. An atom's number is its place in the cell, and a bonded neighbour is any atom within about 1.3 times the sum of the covalent radii, which at a saddle can be a mere contact. Energies count from the surface before the step, with any arriving gas far away. An imaginary wavenumber is from DFT's curvature along a direction that the optimiser's model gave, so its size is a lower limit. A slab's gap and edges are those of the whole thin slab at its k-points, surface states and underside included, so they aren't the material's own. Where a molecule has no bound empty level, its LUMO is a state of its box. The dipole is the whole cell's, and is positive where its positive end is on top. Lists of vibrations hold the other atoms still, and so can give a smaller imaginary one. Positions are those of the molecule and the atoms that hold it, with the vacuum along +z."}, "known_errors": ["This method's transition states missed our check against measurements: r²SCAN+rVV10 put 18 of 19, mostly of small molecules on silicon and metals, lower against the gas than experiments do, and was off by 0.38 eV on average (76% of their mean size, or 3.7 decades in a rate at 250 °C), and rev-vdW-DF2 by 0.30 eV (59%). A second check judged r²SCAN+rVV10's mean errors by pass marks that we fixed beforehand. Its measurements are mostly of small molecules, and its desorptions mostly of weakly bound ones, near 200 K. The 55 free-energy barriers to desorption from metals were 22% off, mostly too high, which passes, but is no better than guessing one value for all (rev-vdW-DF2 was 30% off, mostly too low, and misses). Without Au and Ag r²SCAN+rVV10's error is 32%, which would miss. The 31 on bare oxides and graphite were 18% off, which passes (rev-vdW-DF2 was 29% off, and misses). The 20 prefactors of desorption were 1.5 decades off, mostly too high, which only just passes, but is no better than guessing one value for all. The 16 free-energy barriers to a first reaction on metals were 26% off, mostly too low, which misses (rev-vdW-DF2 was 26% off, mostly too low, and misses). The 14 free-energy barriers to a layer's decomposition on metals were 51% off, mostly too high, which misses, and is no better than guessing one value for all (rev-vdW-DF2 was 50% off, and misses). The worst was four times too high, in a perfect layer that left its fragments no free site, and 3 more layers gave no value. The 10 chances that a precursor reacts at a collision were 4.2 decades off, too high in 8, which misses, and is no better than guessing one value for all (rev-vdW-DF2 was 4.0 decades off, too high in 8, and misses). About half of those references are our estimates from the dose that saturates a face, whereas the calculation is for its best site. The 12 chances that H₂ or CH₄ reacts at a collision with a metal were 1.6 decades off, too high in 12, which passes (rev-vdW-DF2 was 1.0 decades off, too high in 10, and passes). The 43 full layers' densities were 27% off, which misses. On metals the outcome was right for 42 of 43 molecules that react on heating, and 18 of 27 that leave whole, which misses. Another 5 of its slowest cases hadn't ended. No rate was checked for a precursor of Mo, Ru or Hf, on a native oxide, or for any precursor on a layer.", "In r²SCAN+rVV10, 39 bound states moved by 0.02 eV on average (1% of the binding), and by 0.2 eV at most. The tops of 34 fastest reactions moved by 0.11 eV (11% of the barrier): four were lower by 0.1 to 0.5 eV, and three were higher, the worst by 0.8 and 1.2 eV. Once a slower reaction's top fell by 0.5 eV, which made it the fastest. Both searches share their potentials and their rules for sites, so they can miss the same path.", "Outside the rates, energies are electronic ones, extrapolated to no smearing, with no zero-point, thermal or entropy terms and no spin–orbit coupling. They hold for this slab and coverage, and the slab's size wasn't varied for this case.", "The face is one ideal slab, without steps, defects or impurities other than any that its description names, and it carries one such molecule in each cell.", "These are calculated steps on ideal slabs, and no forecast of whether or where a film grows, even where the methods agree. A rule that we built on such steps called 22 of 50 published cases of selective deposition rightly (44%), where always saying “no selectivity” gets 25.", "The Si₃N₄ slab isn't in its lowest form. The values here count from the slab as it was prepared, unless they say otherwise."], "doubts": ["This is one patch of 1.2 nm² of one glass, whose sites differ from each other and from other patches'. Its top has tetrahedra that share an edge, which may be unusually reactive.", "Some of these results are doubtful; see the notes after them."], "binding": {"value": {"quantity": "adsorption energy, which is negative where it binds. With its sign turned it's the barrier to desorption, if none lies in the way of adsorption", "eV": {"r²SCAN+rVV10": -1.04, "HSE06-D3(BJ)": -1.35, "optB88-vdW": -1.05, "rev-vdW-DF2": -0.92, "ωB97M-V": -1.14}, "agreement": "The slab's 5 methods with dispersion agree on the sign, and span 0.43 eV, or 41% of r²SCAN+rVV10's value."}, "relaxed_poses_above_the_lowest_in_r²SCAN+rVV10_eV": "0.00, 0.00 (it reacted), 0.04, 0.04, 0.36, 0.40. These are the relaxations' own energies, before any search for a lower magnetic state.", "held_by": "1 bond between its Si and the face's N and 1 hydrogen bond between its I and the face's H", "shortest_distances_Å": {"its Si to the face's N": 1.88, "its I to the face's H": 2.7}, "its_most_stretched_bond": "Si–I, by 21%", "states": {"the surface alone": {"bonded_neighbours_Å": {"Si59": "N55 1.70, N49 1.73, N50 1.73, N72 1.75, Si69 2.41", "N72": "H90 1.01, Si69 1.74, Si59 1.75"}, "bader_charges_e": {"Si59": 3.2, "N72": -1.96}, "gap_eV": {"r²SCAN+rVV10": 3.77, "HSE06-D3(BJ)": 4.4}, "band_edges_from_the_vacuum_eV": {"r²SCAN+rVV10": {"highest_filled": -4.53, "lowest_empty": -0.76}, "HSE06-D3(BJ)": {"highest_filled": -5.15, "lowest_empty": -0.75}}, "dipole_e_Å": 0.48}, "the free molecule": {"bonded_neighbours_Å": {"Si106": "H107 1.48, H108 1.48, I110 2.44, I109 2.44", "I109": "Si106 2.44"}, "bader_charges_e": {"Si106": 2.51, "I109": -0.59}, "homo_lumo_gap_eV": {"r²SCAN+rVV10": 4.9, "HSE06-D3(BJ)": 5.47}}, "the bound molecule": {"bonded_neighbours_Å": {"Si59": "N55 1.68, N49 1.69, N50 1.70, N72 1.86, Si69 2.47", "N72": "H90 1.03, Si69 1.84, Si59 1.86, Si106 1.88", "Si106": "H107 1.47, H108 1.47, N72 1.88, I110 2.45, I109 2.95", "I109": "Si106 2.95"}, "bader_charges_e": {"Si59": 3.19, "N72": -2.04, "Si106": 2.65, "I109": -0.67, "sum over the atoms from the gas": -0.01}, "gap_eV": {"r²SCAN+rVV10": 3.81, "HSE06-D3(BJ)": 4.44}, "dipole_e_Å": -0.62}}, "vibrations": {"method": "r²SCAN+rVV10, harmonic, with imaginary wavenumbers written as negative", "moving_atoms": "H3I2NSi", "zero_point_energy_less_the_reactants_eV": 0.07, "wavenumbers_per_cm": [3361, 2295, 2239, 1157, 1033, 975, 890, 784, 669, 608, 572, 468, 370, 247, 182, 76, 68, 56, 33, 31, 17]}, "positions_Å": "N49 0.38 7.06 11.66; N50 0.94 9.72 11.66; N55 -1.76 8.87 12.38; Si59 -0.11 8.54 12.30; Si69 2.17 9.36 12.80; N72 0.90 8.57 13.87; H90 1.13 7.61 14.15; Si106 -0.07 9.49 15.19; H107 -0.20 10.66 14.31; H108 -1.05 8.41 15.41; I109 -2.16 11.11 16.47; I110 1.59 9.61 16.98"}, "reactions": [{"sort": "exchange of its I with the face's N–H", "equation": "N–H* + SiH₂I₂ → N–SiH₂I* + HI", "reacting_bonds": {"where_the_path's_search_began": "at an NH₂ bonded to one Si, with the proton brought to an NH₂ bonded to one Si", "bonds_to_form": ["Si106–N97"], "bonds_to_break": ["N97–H99", "Si106–I109"], "pairs_that_the_search_drew_together": ["H99–I109", "H99–N103"]}, "outcome": "Two saddles were found on the path. At the path's start the molecule had already made a five-fold adduct with the face. Driven back in DFT, that met no clear barrier.", "clusters": "A value “on a cluster” is the slab's in ωB97M-V, plus the named method's less ωB97M-V's on H11I2N3Si3, which is cut from each structure around the reacting atoms, with H on its 5 cut bonds. A gas is its own cluster. Those runs are the DFT code's, all-electron and scalar-relativistic, with the functionals in x2c-TZVPPall with added diffuse functions, and with no counterpoise correction. CCSD(T) is on restricted Hartree–Fock orbitals, with a frozen core and frozen natural orbitals, in x2c-TZVPPall, and MP2 adds the step to x2c-QZVPPall with diffuse functions, without extrapolating. Whatever the cluster leaves out, such as most of a molecule's binding by dispersion, stays the hybrid's. As a test of the cut, the change from r²SCAN+rVV10 to ωB97M-V in the barrier differs by 0.03 eV between cluster and slab, or 6% of that value.", "values": [{"quantity": "barrier, from the bound molecule to the highest saddle", "eV": {"r²SCAN+rVV10": 0.44, "HSE06-D3(BJ)": 0.44, "optB88-vdW": 0.4, "rev-vdW-DF2": 0.4, "ωB97M-V": 0.51}, "agreement": "The slab's 5 methods with dispersion span 0.11 eV, or 25% of r²SCAN+rVV10's value."}, {"quantity": "energy of the highest saddle, from the reactants apart", "eV": {"r²SCAN+rVV10": -0.6, "CCSD(T) on a cluster": -0.59, "HSE06-D3(BJ)": -0.91, "optB88-vdW": -0.66, "rev-vdW-DF2": -0.53, "ωB97M-V": -0.63}, "agreement": "The slab's 5 methods with dispersion agree on the sign, and span 0.38 eV, or 63% of r²SCAN+rVV10's value."}, {"quantity": "reaction energy with all the products on the surface, from the reactants apart", "eV": {"r²SCAN+rVV10": -1.51, "CCSD(T) on a cluster": -1.42, "HSE06-D3(BJ)": -1.85, "optB88-vdW": -1.52, "rev-vdW-DF2": -1.38, "ωB97M-V": -1.52}, "agreement": "The slab's 5 methods with dispersion agree on the sign, and span 0.47 eV, or 31% of r²SCAN+rVV10's value."}, {"quantity": "reaction energy with the by-product in the gas, from the reactants apart", "eV": {"r²SCAN+rVV10": -0.27, "CCSD(T) on a cluster": -0.39, "HSE06-D3(BJ)": -0.43, "optB88-vdW": -0.37, "rev-vdW-DF2": -0.25, "ωB97M-V": -0.4}, "agreement": "The slab's 5 methods with dispersion agree on the sign, and span 0.18 eV, or 67% of r²SCAN+rVV10's value."}, {"quantity": "desorption energy of the by-product, which includes the surface's relaxation afterwards, with no barrier searched for", "eV": {"r²SCAN+rVV10": 1.24, "CCSD(T) on a cluster": 1.04, "HSE06-D3(BJ)": 1.42, "optB88-vdW": 1.15, "rev-vdW-DF2": 1.13, "ωB97M-V": 1.12}, "agreement": "The slab's 5 methods with dispersion agree on the sign, and span 0.30 eV, or 24% of r²SCAN+rVV10's value."}], "notes": ["Where two minima follow each other on the path, the saddle between them wasn't located. They can differ in conformation or in bonding."], "states": [{"state": "the path's start", "is": "a minimum", "energy_eV": -1.0, "lengths_Å": {"Si106–N97": 2.01, "N97–H99": 1.02, "Si106–I109": 2.5, "H99–I109": 3.15, "H99–N103": 2.55}, "bonded_neighbours_Å": {"N97": "H99 1.02, H98 1.02, Si63 1.83, Si106 2.01", "H99": "N97 1.02", "N103": "H105 1.01, H104 1.01, Si71 1.73", "Si106": "H107 1.47, H108 1.48, N97 2.01, I109 2.50, I110 2.73", "I109": "Si106 2.50"}, "bader_charges_e": {"N97": -1.62, "H99": 0.4, "N103": -1.55, "Si106": 2.55, "I109": -0.58, "sum over the atoms from the gas": -0.01}, "gap_eV": {"r²SCAN+rVV10": 3.6, "HSE06-D3(BJ)": 4.47}, "dipole_e_Å": -0.39}, {"state": "saddle 1", "is": "a saddle", "energy_eV": -0.6, "lengths_Å": {"Si106–N97": 1.93, "N97–H99": 1.03, "Si106–I109": 2.7, "H99–I109": 3.01, "H99–N103": 2.17}, "angles_deg": {"H99–N97–Si106": 103, "I109–Si106–N97": 82}, "imaginary_wavenumber_per_cm": 21, "bonded_neighbours_Å": {"N97": "H98 1.02, H99 1.03, Si63 1.83, Si106 1.93", "H99": "N97 1.03", "N103": "H105 1.01, H104 1.01, Si71 1.73", "Si106": "H108 1.48, H107 1.49, N97 1.93, I110 2.59, I109 2.70", "I109": "Si106 2.70"}, "bader_charges_e": {"N97": -1.68, "H99": 0.43, "N103": -1.54, "Si106": 2.48, "I109": -0.55}, "gap_eV": {"r²SCAN+rVV10": 3.06, "HSE06-D3(BJ)": 3.89}, "dipole_e_Å": -0.43}, {"state": "intermediate 1", "is": "a minimum", "energy_eV": -1.1, "lengths_Å": {"Si106–N97": 1.8, "N97–H99": 1.05, "Si106–I109": 4.32, "H99–I109": 2.45, "H99–N103": 3.33}, "bonded_neighbours_Å": {"N97": "H98 1.03, H99 1.05, Si106 1.80, Si63 1.88", "H99": "N97 1.05", "N103": "H105 1.01, H104 1.01, Si71 1.69", "Si106": "H107 1.47, H108 1.47, N97 1.80, I110 2.43", "I109": "none"}, "bader_charges_e": {"N97": -1.77, "H99": 0.45, "N103": -1.61, "Si106": 2.75, "I109": -0.74}, "gap_eV": {"r²SCAN+rVV10": 3.91, "HSE06-D3(BJ)": 4.53}, "dipole_e_Å": -0.43}, {"state": "intermediate 2", "is": "a minimum", "energy_eV": -1.09, "lengths_Å": {"Si106–N97": 1.81, "N97–H99": 1.05, "Si106–I109": 4.45, "H99–I109": 3.41, "H99–N103": 2.0}}, {"state": "saddle 2", "is": "a saddle", "energy_eV": -0.93, "lengths_Å": {"Si106–N97": 1.77, "N97–H99": 1.28, "Si106–I109": 4.46, "H99–I109": 3.72, "H99–N103": 1.38}, "angles_deg": {"H99–N97–Si106": 104, "I109–Si106–N97": 46}, "imaginary_wavenumber_per_cm": 1027, "bonded_neighbours_Å": {"N97": "H98 1.04, H99 1.28, Si106 1.77, Si63 1.82", "H99": "N97 1.28", "N103": "H104 1.01, H105 1.02, Si71 1.78", "Si106": "H107 1.47, H108 1.48, N97 1.77, I110 2.43", "I109": "none"}, "bader_charges_e": {"N97": -1.92, "H99": 0.5, "N103": -1.51, "Si106": 2.77, "I109": -0.74}, "gap_eV": {"r²SCAN+rVV10": 3.83, "HSE06-D3(BJ)": 4.45}, "dipole_e_Å": -0.39}, {"state": "the path's end", "is": "a minimum", "energy_eV": -1.51, "lengths_Å": {"Si106–N97": 1.7, "N97–H99": 3.03, "Si106–I109": 4.13, "H99–I109": 4.57, "H99–N103": 1.02}, "bonded_neighbours_Å": {"N97": "H98 1.03, Si106 1.70, Si63 1.73", "H99": "N103 1.02", "N103": "H99 1.02, H104 1.02, H105 1.09, Si71 1.83", "Si106": "H107 1.48, H108 1.48, N97 1.70, I110 2.47", "I109": "none"}, "bader_charges_e": {"N97": -2.05, "H99": 0.43, "N103": -1.42, "Si106": 2.79, "I109": -0.74}, "gap_eV": {"r²SCAN+rVV10": 3.81, "HSE06-D3(BJ)": 4.43}, "dipole_e_Å": -0.49}, {"state": "the surface after the step", "is": "a minimum", "lengths_Å": {"Si106–N97": 1.7}, "bonded_neighbours_Å": {"N97": "H98 1.02, Si106 1.70, Si63 1.74", "N103": "H105 1.01, H104 1.01, Si71 1.73", "Si106": "H107 1.47, H108 1.48, N97 1.70, I110 2.51"}, "bader_charges_e": {"N97": -2.0, "N103": -1.55, "Si106": 2.81}, "gap_eV": {"r²SCAN+rVV10": 3.91, "HSE06-D3(BJ)": 4.64}, "band_edges_from_the_vacuum_eV": {"r²SCAN+rVV10": {"highest_filled": -5.02, "lowest_empty": -1.11}, "HSE06-D3(BJ)": {"highest_filled": -5.64, "lowest_empty": -1.0}}, "dipole_e_Å": 0.16}, {"state": "the leaving gas", "is": "a molecule of HI", "lengths_Å": {"H99–I109": 1.61}, "bonded_neighbours_Å": {"H99": "I109 1.61", "I109": "H99 1.61"}, "bader_charges_e": {"H99": -0.06, "I109": 0.06}, "homo_lumo_gap_eV": {"r²SCAN+rVV10": 5.62, "HSE06-D3(BJ)": 6.2}}], "vibrations_at_its_top": {"method": "r²SCAN+rVV10, harmonic, with imaginary wavenumbers written as negative", "moving_atoms": "H6I2N2Si", "zero_point_energy_less_the_reactants_eV": 0.09, "wavenumbers_per_cm": [3578, 3497, 3420, 3215, 2216, 2174, 1580, 1543, 1176, 1124, 1043, 910, 861, 781, 700, 655, 651, 614, 526, 474, 383, 303, 265, 217, 191, 156, 120, 102, 82, 36, 31, 21, -28]}, "positions_Å": {"saddle 1": "Si63 1.44 4.22 12.29; Si71 1.28 1.40 13.23; N97 1.31 4.87 13.99; H98 0.58 5.58 14.03; H99 0.96 4.08 14.55; N103 0.82 1.93 14.81; H104 1.58 1.86 15.48; H105 0.03 1.44 15.21; Si106 2.77 5.54 15.07; H107 3.59 5.72 13.84; H108 3.23 4.31 15.73; I109 0.74 6.12 16.74; I110 4.12 7.50 16.11", "the surface after the step": "Si63 1.44 4.24 12.35; Si71 1.26 1.38 13.24; N97 1.40 4.93 13.96; H98 0.98 5.85 13.97; N103 0.80 1.74 14.86; H104 1.45 1.35 15.54; H105 -0.13 1.44 15.11; Si106 2.31 4.54 15.33; H107 3.18 3.36 15.15; H108 1.52 4.45 16.58; I110 3.88 6.43 15.82"}, "notes_on_the_results": {"doubts": ["At its path's end the HI has given its proton to another atom, so its desorption energy includes its forming again."]}}, {"sort": "a reaction in which its Si–I bond parts", "equation": "SiH₂I₂ → SiH₂I* + I*", "reacting_bonds": {"where_the_path's_search_began": "as in a pose that reacted while it was relaxed", "bonds_to_form": ["Si106–N91", "Si106–N94"], "bonds_to_break": ["Si106–I109"]}, "outcome": "One saddle was found on the path.", "values": [{"quantity": "barrier, from the bound molecule to the highest saddle", "eV": {"r²SCAN+rVV10": 0.92, "HSE06-D3(BJ)": 1.0, "optB88-vdW": 0.89, "rev-vdW-DF2": 0.89, "ωB97M-V": 0.99}, "agreement": "The slab's 5 methods with dispersion span 0.11 eV, or 12% of r²SCAN+rVV10's value."}, {"quantity": "energy of the highest saddle, from the reactants apart", "eV": {"r²SCAN+rVV10": -0.12, "HSE06-D3(BJ)": -0.35, "optB88-vdW": -0.16, "rev-vdW-DF2": -0.03, "ωB97M-V": -0.15}, "agreement": "The slab's 5 methods with dispersion agree on the sign, and span 0.32 eV, or 267% of r²SCAN+rVV10's value."}, {"quantity": "reaction energy with all the products on the surface, from the reactants apart", "eV": {"r²SCAN+rVV10": -1.03, "HSE06-D3(BJ)": -1.43, "optB88-vdW": -1.01, "rev-vdW-DF2": -0.9, "ωB97M-V": -1.07}, "agreement": "The slab's 5 methods with dispersion agree on the sign, and span 0.53 eV, or 51% of r²SCAN+rVV10's value."}], "notes": ["Where two minima follow each other on the path, the saddle between them wasn't located. They can differ in conformation or in bonding."], "states": [{"state": "the saddle", "is": "a saddle", "energy_eV": -0.12, "lengths_Å": {"Si106–N91": 2.37, "Si106–N94": 2.88, "Si106–I109": 2.56}, "angles_deg": {"I109–Si106–N91": 156, "I109–Si106–N94": 92}, "imaginary_wavenumber_per_cm": 59, "bonded_neighbours_Å": {"N91": "H92 1.02, H93 1.03, Si61 1.78, Si106 2.37", "N94": "H96 1.01, H95 1.01, Si62 1.73", "Si106": "H107 1.46, H108 1.47, N91 2.37, I110 2.48, I109 2.56", "I109": "Si106 2.56"}, "bader_charges_e": {"N91": -1.59, "N94": -1.56, "Si106": 2.51, "I109": -0.62, "sum over the atoms from the gas": -0.07}, "gap_eV": {"r²SCAN+rVV10": 3.7, "HSE06-D3(BJ)": 4.54}, "dipole_e_Å": -0.32}, {"state": "the path's end", "is": "a minimum", "energy_eV": -1.03, "lengths_Å": {"Si106–N91": 1.84, "Si106–N94": 1.96, "Si106–I109": 3.49}, "bonded_neighbours_Å": {"N91": "H92 1.03, H93 1.06, Si106 1.84, Si61 1.85", "N94": "H95 1.02, H96 1.04, Si62 1.80, Si106 1.96", "Si106": "H107 1.45, H108 1.47, N91 1.84, N94 1.96, I110 2.72", "I109": "none"}, "bader_charges_e": {"N91": -1.77, "N94": -1.66, "Si106": 2.8, "I109": -0.7, "sum over the atoms from the gas": 0.11}, "gap_eV": {"r²SCAN+rVV10": 3.47, "HSE06-D3(BJ)": 4.11}, "dipole_e_Å": -0.68}]}], "other_sorts_that_were_searched": [{"sort": "exchange of its H with the face's N–H", "equation": "N–H* + SiH₂I₂ → N–SiHI₂* + H₂", "outcome": "The potential ranked it behind those above, so DFT didn't follow it."}], "rates": {"about": "Rates are by transition-state theory, from each named method's energies on r²SCAN+rVV10's structures, with a value for each temperature. The spread is the range of the methods' logarithms. rev-vdW-DF2 and optB88-vdW are close kin, so their agreement shows little. Gases are ideal, with their translation, rigid rotation, symmetry number and spin. Calculated vibrations are r²SCAN+rVV10's harmonic ones, of the whole molecule and of the surface's light atoms that it engages. A small imaginary one counts as real, and any under 50 cm⁻¹ is raised to that. Estimated vibrations come from a rule of ours, which turns a gas's rigid motions into soft vibrations and is fitted to calculated ones, so their prefactors are only typical ones. On 919 calculated states, most of them outside that fit, it misses the free energy's thermal part by 12% on average (about 13-fold in a rate at 280 °C), and by far more with bulky ligands, so it's shifted to match a like calculated state where there is one. Every site is taken to cover 0.2 nm², to match the calculated one, to ignore its neighbours and to trap each molecule that strikes it while it's empty. Desorption follows from that by detailed balance. “At once” marks a constant over kT/h, about 10¹³ s⁻¹, where this theory fails and no spread is given. A reaction's rate is how fast an unreacted site is converted for good, if that were its only reaction. A product can fall back until its by-product leaves, or until a further step uses it up, which is assumed to take a second. Only the time that a site spends unreacted is counted, so a rate can exceed that step's. The rate includes the wait for a molecule, so it can't exceed the collisions, and methods that all reach that limit may still differ on the barrier. Tunnelling, other conformers and a weakly bound molecule's free gliding are left out, so the spread isn't the whole error. These are single steps on an ideal face, and not rates of growth.", "celsius": [150, 250, 350, 450], "gas_pressure_Pa": 10, "log10_collisions_with_a_site_per_second": [4.2, 4.1, 4.1, 4.1], "the_whole_molecule": {"vibrations": "calculated", "entropy_of_adsorption_J_per_mol_K_at_250_C_and_1_bar": -187, "desorption": {"log10_prefactor_per_second_at_250_C": 17.7, "arrhenius_activation_energy_eV_at_250_C": {"r²SCAN+rVV10": 0.9, "rev-vdW-DF2": 0.78, "optB88-vdW": 0.91, "HSE06-D3(BJ)": 1.21, "ωB97M-V": 1.0}, "log10_rate_constant_per_second": {"r²SCAN+rVV10": [7.0, 9.0, 10.4, 11.4], "rev-vdW-DF2": [8.3, 10.1, 11.3, 12.2], "optB88-vdW": [6.8, 8.9, 10.3, 11.3], "HSE06-D3(BJ)": [3.3, 6.0, 7.9, 9.2], "ωB97M-V": [5.8, 8.1, 9.6, 10.7], "spread": [5.0, 4.1, 3.4, 3.0]}}, "log10_share_of_sites_taken_if_it_did_not_react": {"r²SCAN+rVV10": [-2.8, -4.9, -6.3, -7.3], "rev-vdW-DF2": [-4.1, -6.0, -7.2, -8.1], "optB88-vdW": [-2.6, -4.7, -6.2, -7.2], "HSE06-D3(BJ)": [-0.1, -1.9, -3.8, -5.2], "ωB97M-V": [-1.6, -3.9, -5.5, -6.6], "spread": [4.0, 4.1, 3.4, 2.9]}}, "reactions": [{"equation": "N–H* + SiH₂I₂ → N–SiH₂I* + HI", "vibrations": "calculated", "over_its_transition_state_from_the_bound_molecule": {"log10_prefactor_per_second_at_250_C": 11.7, "arrhenius_activation_energy_eV_at_250_C": {"r²SCAN+rVV10": 0.44, "rev-vdW-DF2": 0.4, "optB88-vdW": 0.4, "HSE06-D3(BJ)": 0.44, "ωB97M-V": 0.51}, "log10_rate_constant_per_second": {"r²SCAN+rVV10": [6.5, 7.5, 8.1, 8.6], "rev-vdW-DF2": [7.0, 7.9, 8.5, 8.9], "optB88-vdW": [7.0, 7.9, 8.5, 8.9], "HSE06-D3(BJ)": [6.5, 7.5, 8.1, 8.6], "ωB97M-V": [5.7, 6.8, 7.6, 8.2], "spread": [1.3, 1.1, 0.9, 0.7]}}, "log10_reverse_rate_constant_per_second": {"r²SCAN+rVV10": [0.8, 3.0, 4.4, 5.5], "rev-vdW-DF2": [1.5, 3.5, 4.9, 5.9], "optB88-vdW": [1.4, 3.5, 4.9, 5.9], "HSE06-D3(BJ)": [0.5, 2.7, 4.2, 5.3], "ωB97M-V": [1.1, 3.2, 4.6, 5.7], "spread": [1.0, 0.8, 0.7, 0.6]}, "desorption_of_its_by_product": {"log10_prefactor_per_second_at_250_C": 16.1, "arrhenius_activation_energy_eV_at_250_C": {"r²SCAN+rVV10": 1.06, "rev-vdW-DF2": 0.95, "optB88-vdW": 0.97, "HSE06-D3(BJ)": 1.24, "ωB97M-V": 0.94}, "log10_rate_constant_per_second": {"r²SCAN+rVV10": [3.4, 5.9, 7.5, 8.7], "rev-vdW-DF2": [4.8, 7.0, 8.5, 9.5], "optB88-vdW": [4.5, 6.7, 8.2, 9.3], "HSE06-D3(BJ)": [1.4, 4.2, 6.1, 7.5], "ωB97M-V": [4.9, 7.0, 8.5, 9.5], "spread": [3.5, 2.8, 2.4, 2.0]}}, "log10_chance_that_a_colliding_molecule_reacts_before_it_leaves": {"r²SCAN+rVV10": [-0.6, -1.6, -2.3, -2.8], "rev-vdW-DF2": [-1.4, -2.2, -2.8, -3.2], "optB88-vdW": [-0.2, -1.0, -1.8, -2.3], "HSE06-D3(BJ)": [0.0, 0.0, -0.2, -0.7], "ωB97M-V": [-0.4, -1.3, -2.0, -2.5], "spread": [1.4, 2.2, 2.6, 2.5]}, "log10_rate_per_site_per_second_if_it_were_the_only_reaction": {"r²SCAN+rVV10": [3.6, 2.6, 1.8, 1.3], "rev-vdW-DF2": [2.8, 1.9, 1.3, 0.8], "optB88-vdW": [4.0, 3.1, 2.3, 1.7], "HSE06-D3(BJ)": [4.2, 4.1, 3.9, 3.4], "ωB97M-V": [3.8, 2.9, 2.1, 1.5], "spread": [1.4, 2.2, 2.6, 2.6]}}, {"equation": "SiH₂I₂ → SiH₂I* + I*", "note": "By r²SCAN+rVV10 at 150 °C its product mostly falls back, so its rate rests on the assumed further step, and would be higher if that is quicker.", "vibrations": "calculated and estimated", "over_its_transition_state_from_the_bound_molecule": {"log10_prefactor_per_second_at_250_C": 11.7, "log10_rate_constant_per_second": {"r²SCAN+rVV10": [0.7, 2.8, 4.3, 5.3], "rev-vdW-DF2": [1.0, 3.1, 4.5, 5.4], "optB88-vdW": [1.0, 3.1, 4.5, 5.4], "HSE06-D3(BJ)": [-0.2, 2.1, 3.6, 4.7], "ωB97M-V": [-0.1, 2.2, 3.7, 4.8], "spread": [1.2, 1.0, 0.9, 0.7]}}, "log10_rate_per_site_per_second_if_it_were_the_only_reaction": {"r²SCAN+rVV10": [-3.8, -6.0, -7.5, -8.5], "rev-vdW-DF2": [-5.4, -7.3, -8.5, -9.5], "optB88-vdW": [-4.0, -6.2, -7.6, -8.7], "HSE06-D3(BJ)": [-0.4, -2.1, -4.2, -5.7], "ωB97M-V": [-3.4, -5.7, -7.2, -8.3], "spread": [5.0, 5.2, 4.3, 3.8]}}]}, "notes_on_the_results": {"doubts": ["The bound molecule has a bond far longer than in the gas (Si–I, by 21%), so it's only loosely called whole."]}, "run_times": ["placing of the adsorbate's starts, by geometry alone: 2 s on 4 vCPUs (AMD EPYC).", "relaxations with a learned potential, and not DFT, 2 runs (110 atoms): 1 to 38 s each on one shared H100.", "anneals by molecular dynamics, and relaxations with a learned potential, and not DFT, 4 runs (108 to 110 atoms): 37 to 63 s each on one shared H100.", "search for poses with the learned potential PET-MAD-S 1.6.0 and D3 (110 atoms): 1,522 s on 16 vCPUs (Intel Xeon).", "r²SCAN+rVV10 relaxation, with the learned potential PET-MAD choosing the steps, 15 runs (105 to 110 atoms): 28 to 223 s each on 16 vCPUs (AMD EPYC, Intel Xeon).", "r²SCAN+rVV10 single point, with a search for lower electronic states, 26 runs (105 to 110 atoms): 34 to 190 s each on 16 vCPUs (AMD EPYC, Intel Xeon).", "r²SCAN+rVV10 relaxation of a molecule in the DFT code, with the learned potential PET-MAD choosing the steps, 3 runs (2 to 5 atoms): 16 to 25 s each on 8 vCPUs (AMD EPYC, Intel Xeon).", "r²SCAN+rVV10 single point of a molecule in the DFT code, with a search for lower electronic states, 3 runs (2 to 5 atoms): 19 to 32 s each on 8 vCPUs (AMD EPYC, Intel Xeon).", "search for the step's paths with the learned potential PET-MAD and D3(BJ), 2 runs (110 atoms): 4,435 to 5,481 s each on 16 vCPUs (Intel Xeon).", "first guesses at the step's saddles with the learned potential PET-MAD and D3(BJ), 2 runs (110 atoms): 496 to 599 s each on 16 vCPUs (AMD EPYC).", "searches for saddles and their ends with a learned potential, and not DFT, 6 runs (110 atoms): 18 to 253 s each on one shared H100.", "turning groups about their bonds, with no energies, 2 runs: 2 s each on 4 vCPUs (AMD EPYC).", "checks of the proposed structures with the learned potential PET-MAD and D3(BJ), 2 runs (110 atoms): 314 to 540 s each on 8 vCPUs (AMD EPYC).", "r²SCAN+rVV10 search for saddles and their ends in the DFT code, with the learned potential PET-MAD choosing the steps, 2 runs (110 atoms): 720 to 1,053 s each on 32 vCPUs (AMD EPYC).", "r²SCAN+rVV10 search for saddles and their ends in the DFT code, with the learned potential PET-MAD choosing the steps, 4 runs (110 atoms): 206 to 1,781 s each on 16 vCPUs (AMD EPYC, Intel Xeon).", "rev-vdW-DF2 single point of a molecule in the DFT code, with a search for lower electronic states, 3 runs (2 to 5 atoms): 20 to 28 s each on 8 vCPUs (AMD EPYC, Intel Xeon).", "optB88-vdW single point of a molecule in the DFT code, with a search for lower electronic states, 3 runs (2 to 5 atoms): 19 to 26 s each on 8 vCPUs (AMD EPYC, Intel Xeon).", "HSE06-D3(BJ) single point of a molecule in the DFT code, with a search for lower electronic states, 3 runs (2 to 5 atoms): 15 to 33 s each on 8 vCPUs (AMD EPYC, Intel Xeon).", "ωB97M-V single point of a molecule in the DFT code, with a search for lower electronic states, 3 runs (2 to 5 atoms): 58 to 85 s each on 8 vCPUs (AMD EPYC, Intel Xeon).", "rev-vdW-DF2 single point, with a search for lower electronic states, 2 runs (105 to 110 atoms): 24 to 40 s each on 16 vCPUs (AMD EPYC, Intel Xeon).", "optB88-vdW single point, with a search for lower electronic states, 2 runs (105 to 110 atoms): 23 to 44 s each on 16 vCPUs (AMD EPYC, Intel Xeon).", "HSE06-D3(BJ) single point, with a search for lower electronic states (105 atoms): 13 s on one H200.", "ωB97M-V single point, with a search for lower electronic states (105 atoms): 25 s on one H200.", "rev-vdW-DF2 single points on 6 structures in the DFT code, with a search for lower electronic states, 2 runs (110 atoms): 181 to 445 s each on 16 vCPUs (AMD EPYC, Intel Xeon).", "optB88-vdW single points on 6 structures in the DFT code, with a search for lower electronic states, 2 runs (110 atoms): 230 to 325 s each on 16 vCPUs (AMD EPYC, Intel Xeon).", "HSE06-D3(BJ) single points on 6 structures in the DFT code, with a search for lower electronic states, 2 runs (110 atoms): 1,361 to 1,875 s each on 16 vCPUs (Intel Xeon).", "ωB97M-V single points on 6 structures in the DFT code, with a search for lower electronic states, 2 runs (110 atoms): 3,340 to 5,042 s each on 16 vCPUs (AMD EPYC, Intel Xeon).", "rev-vdW-DF2 single points on 3 structures in the DFT code, with a search for lower electronic states (110 atoms): 178 s on 16 vCPUs (Intel Xeon).", "optB88-vdW single points on 3 structures in the DFT code, with a search for lower electronic states (110 atoms): 138 s on 16 vCPUs (AMD EPYC).", "HSE06-D3(BJ) single points on 3 structures in the DFT code, with a search for lower electronic states (110 atoms): 502 s on 16 vCPUs (Intel Xeon).", "ωB97M-V single points on 3 structures in the DFT code, with a search for lower electronic states (110 atoms): 3,655 s on 16 vCPUs (Intel Xeon).", "r²SCAN+rVV10 force constants by finite differences in the DFT code, 7 runs (105 to 110 atoms): 76 to 634 s each on 16 vCPUs (AMD EPYC, Intel Xeon).", "r²SCAN+rVV10 force constants by finite differences in the DFT code, 2 runs (2 to 5 atoms): 62 to 164 s each on 8 vCPUs (Intel Xeon).", "HSE06-D3(BJ) single point, with a search for lower electronic states (110 atoms): 246 s on 16 vCPUs (Intel Xeon).", "ωB97M-V single point, with a search for lower electronic states (110 atoms): 959 s on 16 vCPUs (Intel Xeon).", "single points of a molecule or a capped cluster in HSE06-D3(BJ), ωB97M-V, r²SCAN+rVV10, in a triple-zeta basis, in the DFT code, 9 runs (2 to 19 atoms): 6 to 47 s each on 8 vCPUs (AMD EPYC, Intel Xeon).", "CCSD(T) of a molecule or a capped cluster in a triple-zeta basis, with MP2 in a quadruple-zeta one, in the DFT code, 3 runs (2 to 14 atoms): 7 to 112 s each on 8 vCPUs (AMD EPYC, Intel Xeon).", "CCSD(T) of a molecule or a capped cluster in a triple-zeta basis, with MP2 in a quadruple-zeta one, in the DFT code, 5 runs (19 atoms): 98 to 168 s each on 32 vCPUs (Intel Xeon).", "CCSD(T) of a molecule or a capped cluster in a triple-zeta basis, with MP2 in a quadruple-zeta one, in the DFT code (17 atoms): 200 s on 16 vCPUs (Intel Xeon)."]}